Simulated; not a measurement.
{"formula": "Ag2PO3F", "space_group": "C2/c", "property": "Seebeck coefficient against doping and temperature", "of": {"carriers": "holes"}, "method": {"name": "Boltzmann equation at a constant relaxation time, on HSE06's bands with spin–orbit coupling, as our own script fitted them to its levels and r²SCAN's", "program": "The DFT code and BoltzTraP2 26.3.1", "known_error": "In our only tests with gaps over 1 eV in r²SCAN, on three oxides and TiCoSb, whose gaps reach 2.2 eV, it fell short of all 14 measured coefficients, typically by a third. Our checks add no k-points between the lines that a note describes, so a value can occasionally be off by several times what they show, above all where many bands cross near an edge, as in a supercell."}, "notes": ["Each mass is that of one parabolic band with as many holes and the same conductivity or Seebeck coefficient.", "The values without an axis are for grains of all orientations side by side. In so low a symmetry the axes are the conductivity's principal ones, which are found anew at each doping and temperature.", "While one sign of carrier conducts, the coefficient depends on how the relaxation time changes with energy, and not on its length. The second set of values has scattering in proportion to the density of states, which in doped crystals missed measurements by more, nearly always falling short, and sometimes had the wrong sign.", "Doping only moves the Fermi level in the static crystal's bands, which is crude at 10²¹ per cm³. Phonon drag and polarons are left out, and whether the crystal can be so doped or so heated isn't calculated.", "The remaining notes are on the crystal's structure and ground state.", "r²SCAN puts Cu's and Ag's filled d levels too high, so such a compound's gap is typically 0.8 to 1.5 eV too narrow, and can close."], "caution": "Some of these results are doubtful; see the notes after them.", "values": {"net_doping_per_cm3": [1e+18, 1e+19, 1e+20, 1e+21], "seebeck_coefficient_microvolt_per_K": {"300 K": [753, 554, 356, 162], "600 K": [790, 591, 392, 190], "900 K": [805, 607, 408, 205]}, "seebeck_coefficient_with_scattering_by_density_of_states_microvolt_per_K": {"300 K": [692, 494, 298, 122], "600 K": [772, 574, 376, 180], "900 K": [807, 608, 410, 212]}, "seebeck_coefficient_by_axis_microvolt_per_K": {"best conducting": {"300 K": [750, 552, 354, 160], "600 K": [786, 588, 389, 186], "900 K": [803, 604, 406, 203]}, "second": {"300 K": [737, 538, 341, 181], "600 K": [802, 603, 404, 201], "900 K": [813, 614, 415, 212]}, "third": {"300 K": [776, 577, 379, 149], "600 K": [786, 587, 389, 188], "900 K": [803, 604, 406, 203]}}, "conductivity_over_relaxation_time_1e18_per_ohm_m_s": {"300 K": [0.0047, 0.047, 0.46, 4.0], "600 K": [0.0028, 0.028, 0.28, 2.5], "900 K": [0.002, 0.02, 0.2, 1.8]}, "conductivity_over_relaxation_time_by_axis_1e18_per_ohm_m_s": {"best conducting": {"300 K": [0.0084, 0.084, 0.82, 7.1], "600 K": [0.0049, 0.049, 0.49, 4.4], "900 K": [0.0035, 0.035, 0.34, 3.2]}, "second": {"300 K": [0.0029, 0.029, 0.28, 2.5], "600 K": [0.0019, 0.019, 0.19, 1.7], "900 K": [0.0014, 0.014, 0.14, 1.3]}, "third": {"300 K": [0.0027, 0.027, 0.27, 2.2], "600 K": [0.0016, 0.016, 0.16, 1.4], "900 K": [0.0011, 0.011, 0.11, 1.0]}}, "fermi_level_below_the_valence_band_top_eV": {"300 K": [-0.17, -0.11, -0.05, 0.02], "600 K": [-0.4, -0.28, -0.16, -0.03], "900 K": [-0.63, -0.45, -0.27, -0.09]}, "conductivity_mass_in_electron_masses": {"300 K": [6.0, 6.1, 6.1, 7.1], "600 K": [10, 10, 10, 11], "900 K": [14, 14, 14, 15]}, "seebeck_mass_in_electron_masses": {"300 K": [7.4, 7.4, 7.4, 6.8], "600 K": [5.0, 5.0, 4.9, 4.4], "900 K": [3.7, 3.7, 3.7, 3.3]}, "highest_power_factor_over_relaxation_time_1e10_W_per_m_K2_s": {"300 K": 11, "600 K": 9.1, "900 K": 7.7}, "doping_at_that_power_factor_per_cm3": {"300 K": 7e+20, "600 K": 9e+20, "900 K": 1e+21}, "seebeck_coefficient_at_that_power_factor_microvolt_per_K": {"300 K": 188, "600 K": 200, "900 K": 205}, "gap_of_these_bands_eV": 2.65}, "structure": {"cell": {"a": 9.35, "b": 5.446, "c": 14.825, "beta": 84.83}, "sites": [["Ag", "4a", 0, 0, 0], ["Ag", "4e", 0, 0.0336, 0.25], ["Ag", "8f", 0.1255, 0.4466, 0.6768], ["P", "8f", 0.1947, 0.4506, 0.883], ["O", "8f", 0.0802, 0.2547, 0.8751], ["O", "8f", 0.1539, 0.1491, 0.1146], ["O", "8f", 0.1839, 0.3364, 0.3176], ["F", "8f", 0.1571, 0.4339, 0.4805]], "relaxed_in": "r²SCAN", "starting_structure": "a measured one from the Crystallography Open Database"}, "ground_state": {"method": "r²SCAN", "program": "dft", "energy_above_hull_meV_per_atom": 4, "magnetic_order": "none"}, "notes_on_the_results": {"notes": ["The holes are so heavy that they may hop rather than move in bands, which the calculation assumes.", "The bands are r²SCAN's, corrected by a fit to HSE06's own levels at 34 k-points. Near the edges the fit misses a point that is left out of it by about 3 meV, on average.", "The bands have a gap of 2.65 eV, against a gap of 1.36 eV in r²SCAN with spin–orbit coupling.", "The sums count the calculated bands' states within 1.2 eV of the band edges, with BoltzTraP2's limit on the Fermi function's argument (fd._FD_XMAX) set to 60. For the second set, our script finds the mean squared velocity at each energy in bins of 0.005 meV, on up to eight randomly shifted k-meshes.", "BoltzTraP2 interpolated the bands from 817 k-points that symmetry leaves distinct, and misses further points near the edges by about 1 meV. The crystal's lattice planes lie up to 14.8 Å apart, so each k-point near a band edge was put on a line of 16 across the zone, at right angles to those planes. As a check, the sums were repeated with lines of half as many, and with a Fourier series that is smoother from one line to the next, each time with other random shifts. That changes the given tables of Seebeck coefficients and conductivities by 4% or less, with a coefficient's size taken as at least 86 μV/K and at most 500.", "The highest power factor is sought among the dopings of 10¹⁷ to 10²¹ per cm³ that give the coefficient the carriers' own sign, and leave the Fermi level within 0.5 eV of the gap. At 900 K it is still rising at one of those limits."]}, "run_times": {"this_property": ["r²SCAN+SOC single point with band energies, 7 runs (28 atoms, 24 k-points): from 21 s (bands at 4 k-points) to 58 s (bands at 52 k-points) on 16 vCPUs, summing to 4.3 min.", "Gaussian-process model of a hybrid's correction to the bands, 3 runs: 1 to 2 s each on 4 vCPUs (Intel Xeon), summing to 4 s.", "HSE06+SOC single point with band energies, 5 runs (28 atoms, 9 k-points, bands at 6 k-points, light settings): 50 to 94 s each on 32 vCPUs, summing to 6.2 min.", "r²SCAN+SOC single point with band energies, 11 runs (28 atoms, 24 k-points): from 48 s (bands at 58 k-points) to 3.4 min (bands at 57 k-points) on 16 vCPUs (Intel Xeon), summing to 19 min.", "BoltzTraP2, band interpolation and Boltzmann transport, 3 runs (28 atoms, 15 bands): from 12 s (413 irreducible k-points) to 34 s (817 irreducible k-points) on 4 vCPUs (AMD EPYC), summing to 77 s.", "Together these used 9.5 vCPU-hours."]}}